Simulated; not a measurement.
{"formula": "Sc6C3S2", "space_group": "C2/m", "property": "magnetic moments under pressure", "method": {"name": "r²SCAN, from cells of slightly less and more volume with the shape and atoms relaxed, at 0 K", "program": "dft", "known_error": "In our tests of r²SCAN on three strongly magnetic metals, the net moment's fall with pressure was within 12% of the measured one in two of them, but three times too small in YFe₂, and in 29 crystals whose d ln m/d ln V was 1 or more, another meta-GGA found no magnetic order in half, and typically differed by a factor of two in the rest."}, "caution": "The crystal's structure or ground state is in some doubt; see the notes after the results.", "structure": {"cell": {"a": 5.908, "b": 10.226, "c": 6.244, "beta": 108.48}, "sites": [["Sc", "4i", 0.2598, 0, 0.8006], ["Sc", "8j", 0.2315, 0.1701, 0.2051], ["C", "2a", 0, 0, 0], ["C", "4g", 0, 0.3327, 0], ["S", "4h", 0, 0.1661, 0.5]], "relaxed_in": "r²SCAN", "starting_structure": "a calculated one from the Alexandria database"}, "values": {"log_moment_slope_with_log_volume": 1.28, "hydrostatic_bulk_modulus_GPa": 109}, "ground_state": {"method": "r²SCAN", "program": "dft", "energy_above_hull_meV_per_atom": 0, "magnetic_order": "ferromagnetic", "kind_of_order_is_decided_in_this_method": false}, "notes_on_the_results": {"notes": ["With 2% less and more volume (steps of 0.02 in ln V), and the shape and atoms relaxed, in the same magnetic order, the pressure changes by +2.27 and −2.09 GPa, which is a bulk modulus of 109 GPa. Each 1% of volume changes a by 0.30%, b by 0.30% and c by 0.39%, and the angles too.", "The integral of the spin density's size, which is 0.07 μB per atom, changes by −2.55% when squeezed and by +2.58% when stretched, so d ln m/d ln V is 1.28. The net moment changes by −0.020 and +0.019 μB per formula unit.", "The remaining notes are on the crystal's structure and ground state.", "The magnetic order is undecided, since a rougher run with opposed spins, which are slight within the atomic spheres, ended near or below parallel spins and wasn't followed up. DFT often gives a metal weak moments that the real one lacks, so this one's may not be real."]}, "run_times": {"this_property": ["r²SCAN relaxation in a fixed cell, 7 runs (11 atoms, 567 k-points, spin-polarised): from 30 s (2 steps) to 57 s (3 steps) on 16 vCPUs (AMD EPYC), summing to 4.8 min."]}}